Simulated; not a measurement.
{"material": "amorphous Zn₄₆In₂₆Si₁₅Mg₁₃ oxide", "nominal_atomic_percent": {"In": 11.4, "Mg": 5.7, "O": 56.14, "Si": 6.58, "Zn": 20.18}, "how_its_cells_were_made": "The learned potential PET-MAD-S 1.6 cooled 6 melts of about 102 atoms (starting temperature 3000 to 3300 K) at 65 to 72 K/ps, with its pressure corrected to DFT's, to 45% of their starting temperature, and then to 300 K in a few ps. VASP, in r²SCAN+rVV10 without spin, then relaxed each glass's atoms and volume at 0 K. Springs kept the hot anions from pairing. So fast a quench leaves more disorder than a real glass has, and the composition may really crystallise or unmix.", "cell": "Number 2 of 6. One cell's values scatter about the glass's.", "atoms_in_the_cell": {"In": 12, "Mg": 6, "O": 56, "Si": 6, "Zn": 20}, "structure": {"method": "A learned potential's quench, last relaxed in r²SCAN+rVV10 by our DFT code.", "cubic_cell_side_angstrom": 10.751, "positions_angstrom": {"In": [[1.22, 9.45, 9.6], [1.15, 3.72, 2.68], [0.71, 6.94, 0.8], [8.58, 5.58, 5.97], [9.56, 2.45, 0.81], [3.38, 6.84, 8.61], [0.24, 10.04, 1.9], [8.44, 8.07, 0.22], [4.44, 8.39, 0.55], [6.67, 7.88, 7.96], [1.69, 9.0, 6.06], [0.78, 4.27, 8.87]], "Mg": [[3.32, 0.11, 1.62], [6.1, 6.66, 2.89], [4.58, 7.78, 5.27], [5.01, 10.46, 3.85], [9.98, 1.84, 8.25], [4.08, 3.49, 8.64]], "O": [[9.7, 3.95, 2.33], [9.7, 5.22, 7.59], [2.48, 7.85, 10.56], [8.27, 1.35, 7.68], [0.64, 0.56, 8.79], [2.72, 1.79, 5.25], [9.5, 0.64, 1.91], [5.52, 2.31, 9.37], [3.69, 0.66, 7.73], [7.54, 1.88, 0.39], [1.53, 4.86, 4.47], [2.3, 2.81, 8.99], [1.93, 5.66, 1.88], [0.47, 2.88, 6.95], [7.07, 4.32, 10.19], [9.41, 6.4, 1.39], [10.43, 8.8, 0.17], [5.49, 3.18, 3.83], [0.48, 2.06, 3.93], [1.88, 10.68, 3.28], [4.86, 6.06, 4.29], [7.44, 7.21, 6.04], [4.05, 3.88, 6.68], [4.06, 5.11, 9.75], [1.91, 8.37, 7.99], [3.35, 3.74, 2.45], [4.31, 1.25, 2.74], [5.4, 3.14, 1.11], [8.55, 8.92, 7.82], [6.84, 10.69, 2.85], [5.15, 7.74, 9.49], [7.44, 5.21, 2.84], [4.85, 6.91, 7.03], [4.8, 10.53, 0.28], [0.89, 0.11, 5.75], [2.54, 7.56, 4.79], [0.68, 8.12, 2.69], [7.41, 8.14, 2.14], [9.8, 3.26, 9.62], [7.0, 4.15, 6.01], [6.04, 8.69, 4.24], [5.6, 0.98, 5.75], [0.11, 6.09, 9.72], [1.78, 10.65, 0.5], [3.96, 9.72, 5.67], [1.89, 5.59, 7.62], [4.05, 9.2, 2.45], [5.02, 6.47, 1.28], [7.68, 6.74, 9.57], [7.53, 9.8, 10.33], [5.81, 10.0, 7.77], [8.67, 9.54, 4.22], [9.6, 5.85, 4.1], [8.44, 2.27, 4.73], [0.9, 2.65, 0.95], [10.69, 7.73, 6.01]], "Si": [[6.41, 2.92, 10.59], [7.31, 9.18, 3.38], [1.55, 0.96, 4.51], [4.66, 2.79, 2.51], [4.76, 10.68, 6.72], [9.03, 5.42, 2.61]], "Zn": [[4.46, 2.56, 5.35], [8.9, 8.66, 5.97], [3.54, 5.17, 0.86], [4.94, 0.41, 9.29], [1.6, 1.6, 10.29], [2.15, 4.29, 6.2], [7.89, 10.52, 8.59], [5.93, 5.94, 10.3], [6.73, 0.12, 0.91], [1.9, 1.44, 7.37], [5.34, 5.26, 6.07], [7.28, 3.71, 4.04], [0.23, 6.82, 7.76], [10.16, 2.66, 5.43], [3.17, 5.58, 3.64], [8.78, 5.11, 9.38], [0.6, 6.74, 4.39], [8.63, 0.76, 3.6], [7.2, 2.15, 6.39], [2.47, 8.54, 3.14]]}}, "density": {"method": "The volume that VASP's r²SCAN+rVV10 gave after the learned potential's quench.", "known_error": "It was 4% from the measured density (root mean square) in 45 oxide glasses and dense films.", "g_per_cm3": 5.21}, "thermal_conductivity": {"method": "Calculated by the harmonic theory of Allen and Feldman, in r²SCAN+rVV10 without spin, by our plane-wave PAW DFT code. That relaxed the cell's atoms again at its volume, to 0.003 eV/Å, and found its force constants by perturbation theory, at 500 eV and Γ. They were interpolated to 4×4×4 wavevectors, with the long-ranged forces of the Born charges. A mode's diffusivity sums its couplings to the others by the heat flux, and we gave that sum's delta function a Gaussian's standard deviation of 1.1 meV, which is four spacings of the lower half of the modes. The modes have Bose–Einstein statistics, and the structure is frozen at every temperature. Anharmonicity, the long free paths of sound waves, any electrons' heat and a film's interfaces are left out.", "known_error": "It usually reads low, and it failed its check on films. For about 55 bulk oxide glasses at room temperature, it gave a median 0.8 of the measured value, and 0.65 to 1.1 for eight in ten. About a quarter of those were measured as diffusivities, which we multiplied by our own heat capacities. For 19 oxide and nitride films the median was 0.8 too, but that range was 0.5 to 1.6, and it predicted the changes between one laboratory's films no better than assuming none. In–Zn and In–Ga–Zn oxides read 0.45 to 0.75, and no oxide of Hf or Zr could be checked. Other temperatures are nearly unchecked, and the cold values can be much lower still, as Si₃N₄'s was at 100 K.", "at_300_k_w_per_m_k": 0.737, "along_x_y_and_z_at_300_k_w_per_m_k": [0.699, 0.767, 0.744], "by_temperature_w_per_m_k": {"100 K": 0.437, "150 K": 0.562, "200 K": 0.644, "250 K": 0.699, "300 K": 0.737, "400 K": 0.783, "500 K": 0.808, "600 K": 0.823}}, "dielectric_response": {"method": "Perturbation theory in r²SCAN+rVV10 by our DFT code, on a shifted 2×2×2 mesh, with the ions' part from the harmonic modes at Γ. One soft mode can dominate that part in a cell.", "known_error": "These weren't themselves checked against measurements. In 356 oxide cells both constants were a median 2% above those of a method in VASP, whose static constant erred by about 25% against measured oxides. That one was 1.6 to 1.8 times too high for five of nine films with much La or Zr, and only 0.4 to 0.6 of the four highest measured constants, those of Nb₂O₅, SrTa₂O₆, LaLuO₃ and a bismuth borate.", "electronic_dielectric_constant": 3.74, "static_dielectric_constant": 11.8, "mean_born_charges_e": {"In": 3.11, "Mg": 2.05, "O": -1.97, "Si": 3.21, "Zn": 2.07}}, "run_times": ["r²SCAN+rVV10 relaxation, perturbation theory with a field and Allen–Feldman sums in our DFT code (100 atoms): 792 s on 16 vCPUs (AMD EPYC)."]}